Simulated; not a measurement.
{"material": "amorphous SiO₂/largely crystalline HfO₂ with an oxide layer of 75% B and 25% Li", "family": "dipole layers between amorphous silica and largely crystalline hafnia", "design": {"dopant": "Li", "codopant": "B", "share": 75}, "added_cations_1e14_per_cm2": {"B": 5.44, "Li": 1.81}, "method": "Learned potentials made this structure. NEP89 quenched the two films, and PET-MAD relaxed them, and then, with every mass set to 25 u, melted the middle of the stack at 5000 K, held it at 3200 K for 4.5 ps, cooled it to 1400 K in 9 ps and then to 100 K, and relaxed it. r²SCAN at 500 eV (PAW, Γ point, dipole correction) then relaxed it for up to 12 steps, towards 0.12 eV/Å. Atoms tagged 0 stayed where the potentials put them, and those tagged 2 moved as one body. The undoped stacks' and crystalline oxides' values were calculated beforehand in the DFT code, with the same PAW files. A threshold shift is the vacuum step of a blank, which is the same stack with a layer of HfO₂, less this stack's.", "check_against_measurements": "This method missed its check: for six elements, differences between mean shifts were 0.32 V off, where 0.25 was allowed and predicting no change gives 0.44. That supports a large change's direction, and not its size. The other quantities are unchecked. No measured shift was compared for B. No measured shift was compared for Li.", "limits": "There is no silicon channel, gate metal or fixed charge, and the layer was put at the interface by hand. The potentials have no explicit long-range electrostatics. PET-MAD's energies favour large dipoles more than r²SCAN's do, so it probably exaggerates differences between layers. The slab's free faces can set its gap. The melt's height is fixed by an assumed volume for each oxide, which the added thickness mostly repeats.", "note": "This is one small glass. Its step scatters from glass to glass by 0.6 to 1.2 V, depending on the layer, so only the mean of many is a prediction. A state's shares are as the DFT code divides it among the atoms, and another division would give other shares.", "zero_of_the_shifts": "The blank only adds HfO₂ to HfO₂, which should shift nothing, yet its vacuum step lies 0.26 ± 0.05 V from that of the stack with no layer, for an unknown cause. So the zero of these shifts is unsure by about that much, and those from the blank were mostly more negative than the measured ones.", "threshold_shift_of_all_cells_V": {"mean": -0.619, "standard_error": 0.096, "cells": 128, "mean_from_the_stack_with_no_layer": -0.355}, "r2SCAN": {"vacuum_step_hafnia_less_silica_eV": -0.618, "slab_gap_eV": 4.145, "highest_filled_state_shares": {"O": 0.94, "Si": 0.04, "Hf": 0.0, "B": 0.0, "Li": 0.02}, "lowest_empty_state_shares": {"O": 0.41, "Si": 0.0, "Hf": 0.58, "B": 0.01, "Li": 0.0}, "threshold_shift_V": -0.777, "largest_force_left_eV_per_angstrom": 0.119, "dopants": {"B": {"effective_coordination_number": 2.94, "oxygen_bond_angstrom": 1.37, "share_of_its_oxygens_on_Si": 0.18, "share_of_its_oxygens_on_Hf": 0.76}, "Li": {"effective_coordination_number": 2.23, "oxygen_bond_angstrom": 1.888, "share_of_its_oxygens_on_Si": 0.6, "share_of_its_oxygens_on_Hf": 0.2}}, "Si_O_Si_bridges": 44, "oxygens_on_one_Si": 8, "O_O_bonds": 0}, "structure_from_the_learned_potentials": {"cell_angstrom": [10.5, 10.5, 28.0], "elements": "O O Si O Si O O O O O Si Si O O O O O O O Si O O Si O O O O O Si O O O O Si O Si O Si O O Si O O O Si O O O Si O Si Si Si Si Si O O O O O O O O O Si Si Si Si O Si O Si O O O Hf O O O O O O O Hf Hf O O O O O Hf Hf O O O O O O Hf Hf O O Hf O Hf O O Hf Hf O Hf Hf O O Hf O Hf O O Hf O O O O O O Hf O Hf O O Hf O O O Hf O Hf Hf O O Hf Hf O O O B Li O B O B B O O B O B O Li O O", "tags": "111011001000011111000100110010101011101010011011010000000011000001111111212212121112222111212211112111111221122112221222212122221122111211222112111111111111111111", "positions_angstrom": [[2.364, 3.679, 11.577], [10.357, 4.137, 9.283], [2.292, 0.465, 9.297], [2.556, 7.418, 8.538], [1.542, 2.322, 11.592], [0.088, 2.484, 12.323], [2.048, 0.667, 7.711], [3.734, 3.728, 5.777], [1.603, 9.562, 9.683], [0.396, 8.59, 7.493], [4.088, 7.032, 8.188], [5.14, 9.681, 6.658], [4.251, 5.845, 7.1], [5.328, 8.835, 14.532], [4.732, 0.307, 12.103], [8.192, 3.797, 12.191], [0.131, 7.428, 9.748], [0.905, 5.843, 11.625], [7.866, 5.01, 7.388], [4.957, 4.532, 6.462], [5.914, 10.472, 7.86], [8.25, 10.481, 9.08], [1.022, 4.642, 8.351], [4.654, 8.32, 7.398], [7.23, 9.71, 12.76], [6.076, 9.4, 10.054], [7.579, 8.41, 7.689], [7.849, 2.363, 8.128], [3.463, 0.371, 13.14], [9.134, 9.117, 5.616], [5.181, 1.484, 17.063], [1.551, 3.405, 7.439], [7.248, 4.181, 9.76], [1.189, 8.236, 8.841], [6.311, 1.452, 10.253], [10.178, 6.787, 11.159], [5.468, 7.807, 12.103], [7.139, 3.821, 8.208], [3.549, 6.002, 11.536], [9.204, 5.132, 5.245], [2.252, 5.188, 10.994], [6.347, 9.361, 5.583], [3.873, 10.435, 5.985], [2.266, 5.087, 9.365], [5.231, 0.244, 10.55], [7.524, 7.031, 5.502], [6.183, 5.467, 11.607], [1.452, 1.646, 10.086], [2.306, 0.413, 6.127], [3.851, 0.478, 9.704], [7.704, 5.474, 5.84], [7.001, 9.549, 8.683], [0.225, 5.644, 5.633], [2.143, 3.384, 5.897], [7.676, 8.526, 6.063], [5.615, 3.677, 7.678], [6.231, 4.824, 5.433], [2.024, 1.841, 5.394], [4.97, 6.789, 9.55], [8.94, 1.931, 10.476], [0.423, 7.21, 5.177], [0.58, 5.734, 7.227], [1.295, 9.807, 5.462], [1.266, 4.502, 5.068], [0.193, 8.676, 5.902], [5.037, 6.535, 11.18], [7.624, 4.914, 11.138], [7.749, 1.47, 9.49], [8.729, 6.08, 11.013], [8.994, 2.42, 12.021], [8.382, 1.276, 12.992], [6.346, 8.432, 13.321], [9.208, 6.841, 21.097], [3.577, 8.559, 18.98], [7.458, 9.594, 22.871], [5.711, 8.305, 22.491], [0.56, 5.621, 19.315], [2.213, 4.321, 20.907], [3.74, 5.695, 19.252], [3.962, 1.911, 22.93], [6.098, 4.114, 17.376], [2.498, 7.835, 16.235], [3.764, 0.914, 14.686], [9.215, 3.062, 22.495], [0.46, 0.477, 21.396], [5.716, 4.313, 20.91], [0.464, 1.911, 22.924], [7.352, 7.553, 14.241], [9.491, 9.827, 13.63], [9.647, 2.779, 17.322], [9.209, 8.306, 22.489], [8.218, 4.406, 17.696], [3.956, 9.595, 22.865], [7.46, 7.153, 22.918], [2.42, 5.449, 17.036], [0.772, 1.949, 15.634], [7.64, 2.818, 18.851], [9.218, 10.444, 17.32], [7.46, 5.722, 21.391], [3.953, 7.02, 17.761], [9.886, 5.798, 17.072], [4.295, 0.546, 19.308], [6.568, 7.777, 16.13], [7.006, 9.687, 16.902], [2.232, 4.391, 18.835], [3.957, 7.155, 22.917], [3.96, 4.35, 22.863], [1.922, 9.68, 18.711], [0.804, 6.776, 15.932], [0.456, 9.596, 22.862], [3.959, 5.724, 21.391], [5.566, 2.308, 18.77], [0.675, 8.232, 18.258], [7.464, 1.909, 22.932], [3.961, 0.477, 21.403], [0.462, 4.352, 22.858], [3.278, 1.999, 16.58], [5.714, 9.564, 20.912], [2.211, 6.844, 21.093], [5.715, 3.059, 22.498], [2.213, 1.591, 21.109], [5.958, 7.521, 18.342], [5.71, 6.838, 21.101], [0.458, 0.586, 19.296], [2.208, 9.567, 20.907], [9.212, 4.316, 20.908], [2.213, 3.063, 22.493], [5.713, 1.588, 21.116], [3.482, 9.409, 15.42], [2.855, 9.418, 13.499], [9.211, 1.592, 21.111], [7.462, 0.474, 21.404], [8.589, 8.094, 17.207], [3.745, 3.072, 18.484], [7.238, 0.379, 19.257], [2.209, 8.307, 22.486], [1.584, 5.311, 14.875], [5.594, 9.513, 18.664], [0.459, 5.726, 21.385], [7.465, 4.35, 22.866], [9.204, 9.567, 20.91], [9.636, 6.979, 18.701], [9.076, 1.29, 18.736], [0.461, 7.156, 22.913], [5.085, 6.111, 16.227], [7.337, 5.671, 16.262], [8.332, 9.454, 17.16], [0.172, 1.09, 14.15], [1.483, 2.881, 17.622], [0.444, 2.531, 16.762], [9.939, 7.989, 12.228], [2.476, 4.767, 15.746], [9.948, 8.491, 13.484], [4.78, 8.832, 16.825], [2.544, 0.052, 16.97], [6.069, 5.218, 16.585], [2.275, 1.265, 12.533], [8.342, 10.397, 13.11], [8.032, 5.742, 19.096], [10.359, 2.382, 9.109], [10.471, 7.872, 14.562], [3.28, 3.718, 15.571]]}, "structure_after_r2SCAN": {"cell_angstrom": [10.5, 10.5, 28.0], "elements": "O O Si O Si O O O O O Si Si O O O O O O O Si O O Si O O O O O Si O O O O Si O Si O Si O O Si O O O Si O O O Si O Si Si Si Si Si O O O O O O O O O Si Si Si Si O Si O Si O O O Hf O O O O O O O Hf Hf O O O O O Hf Hf O O O O O O Hf Hf O O Hf O Hf O O Hf Hf O Hf Hf O O Hf O Hf O O Hf O O O O O O Hf O Hf O O Hf O O O Hf O Hf Hf O O Hf Hf O O O B Li O B O B B O O B O B O Li O O", "tags": "111011001000011111000100110010101011101010011011010000000011000001111111212212121112222111212211112111111221122112221222212122221122111211222112111111111111111111", "positions_angstrom": [[2.467, 3.615, 11.568], [10.354, 4.143, 9.274], [2.302, 0.453, 9.287], [2.556, 7.418, 8.538], [1.613, 2.274, 11.598], [0.156, 2.491, 12.286], [2.048, 0.667, 7.711], [3.734, 3.728, 5.777], [1.597, 9.561, 9.685], [0.396, 8.59, 7.493], [4.088, 7.032, 8.188], [5.14, 9.681, 6.658], [4.251, 5.845, 7.1], [5.54, 8.637, 14.366], [4.766, 0.242, 12.029], [8.215, 3.709, 12.2], [0.158, 7.379, 9.735], [0.936, 5.751, 11.605], [7.866, 5.01, 7.388], [4.957, 4.532, 6.462], [5.914, 10.472, 7.86], [8.256, 10.476, 9.066], [1.022, 4.642, 8.351], [4.654, 8.32, 7.398], [7.399, 9.61, 12.652], [6.078, 9.372, 10.024], [7.579, 8.41, 7.689], [7.849, 2.363, 8.128], [3.492, 0.201, 13.043], [9.134, 9.117, 5.616], [5.347, 1.101, 16.807], [1.551, 3.405, 7.439], [7.298, 4.162, 9.755], [1.189, 8.236, 8.841], [6.33, 1.435, 10.233], [10.22, 6.712, 11.142], [5.617, 7.735, 11.951], [7.139, 3.821, 8.208], [3.586, 5.968, 11.514], [9.204, 5.132, 5.245], [2.299, 5.126, 10.989], [6.347, 9.361, 5.583], [3.873, 10.435, 5.985], [2.28, 5.057, 9.359], [5.248, 0.224, 10.491], [7.524, 7.031, 5.502], [6.183, 5.346, 11.599], [1.492, 1.643, 10.077], [2.306, 0.413, 6.127], [3.868, 0.458, 9.65], [7.704, 5.474, 5.84], [7.001, 9.549, 8.683], [0.225, 5.644, 5.633], [2.143, 3.384, 5.897], [7.676, 8.526, 6.063], [5.615, 3.677, 7.678], [6.231, 4.824, 5.433], [2.024, 1.841, 5.394], [4.997, 6.724, 9.51], [8.98, 1.905, 10.459], [0.423, 7.21, 5.177], [0.58, 5.734, 7.227], [1.295, 9.807, 5.462], [1.266, 4.502, 5.068], [0.193, 8.676, 5.902], [5.084, 6.45, 11.131], [7.654, 4.848, 11.161], [7.773, 1.466, 9.482], [8.755, 6.02, 11.052], [9.066, 2.359, 12.013], [8.544, 1.167, 12.971], [6.55, 8.287, 13.157], [9.461, 6.347, 20.87], [3.795, 8.134, 18.746], [7.711, 9.1, 22.643], [5.964, 7.811, 22.263], [0.787, 5.194, 19.102], [2.466, 3.827, 20.68], [4.004, 5.277, 19.026], [4.215, 1.417, 22.702], [6.306, 3.72, 17.072], [2.749, 7.494, 15.971], [3.891, 0.667, 14.559], [9.468, 2.568, 22.268], [0.713, -0.017, 21.169], [5.969, 3.819, 20.683], [0.717, 1.417, 22.696], [7.558, 7.332, 13.992], [9.603, 9.7, 13.661], [9.841, 2.36, 17.06], [9.462, 7.812, 22.262], [8.406, 3.984, 17.411], [4.208, 9.101, 22.637], [7.712, 6.659, 22.69], [2.591, 5.134, 16.858], [1.076, 1.592, 15.466], [7.833, 2.358, 18.548], [9.466, 10.038, 17.056], [7.713, 5.228, 21.163], [4.178, 6.608, 17.525], [10.065, 5.385, 16.875], [4.579, 0.108, 19.079], [6.788, 7.404, 15.908], [7.237, 9.295, 16.686], [2.468, 4.019, 18.626], [4.21, 6.661, 22.689], [4.213, 3.856, 22.635], [2.125, 9.204, 18.458], [0.974, 6.54, 15.823], [0.709, 9.102, 22.634], [4.212, 5.23, 21.163], [5.758, 1.877, 18.512], [0.915, 7.713, 17.908], [7.717, 1.415, 22.704], [4.214, -0.017, 21.175], [0.715, 3.858, 22.631], [3.417, 1.675, 16.385], [5.967, 9.07, 20.685], [2.464, 6.35, 20.865], [5.968, 2.565, 22.27], [2.466, 1.097, 20.881], [6.202, 7.09, 18.109], [5.963, 6.344, 20.873], [0.68, 0.088, 19.065], [2.461, 9.073, 20.679], [9.465, 3.822, 20.68], [2.466, 2.569, 22.266], [5.966, 1.094, 20.888], [3.713, 9.102, 15.254], [2.948, 9.218, 13.344], [9.464, 1.098, 20.884], [7.715, -0.02, 21.176], [8.794, 7.692, 17.052], [3.957, 2.674, 18.274], [7.536, -0.118, 19.039], [2.462, 7.813, 22.259], [1.72, 5.062, 14.713], [5.852, 9.066, 18.465], [0.712, 5.232, 21.158], [7.718, 3.856, 22.638], [9.457, 9.073, 20.683], [9.821, 6.514, 18.517], [9.297, 0.858, 18.497], [0.714, 6.662, 22.685], [5.294, 5.74, 15.96], [7.548, 5.306, 15.99], [8.565, 9.052, 16.948], [0.357, 0.8, 14.015], [1.648, 2.514, 17.489], [0.657, 2.158, 16.58], [10.032, 7.928, 12.194], [2.607, 4.475, 15.553], [10.064, 8.364, 13.474], [5.003, 8.412, 16.623], [2.757, -0.319, 16.813], [6.28, 4.839, 16.3], [2.278, 1.13, 12.504], [8.49, 10.284, 13.078], [8.238, 5.259, 18.871], [10.4, 2.389, 9.106], [10.607, 7.707, 14.515], [3.391, 3.41, 15.389]]}, "run_times": ["melt and quench of 2 cells with the learned potential PET-MAD, 64 runs (162 atoms): 2,270 to 5,914 s each on 4 vCPUs (AMD EPYC, Intel Xeon).", "r²SCAN relaxation, 128 runs (162 atoms): 100 to 643 s each on 16 vCPUs (AMD EPYC, Intel Xeon).", "HSE06 single point, 4 runs (162 atoms): 391 to 588 s each on 16 vCPUs (AMD EPYC)."]}